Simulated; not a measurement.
{"formula": "C28H40Cl4N2Nb", "space_group": "P1", "property": "Bader charges", "method": {"name": "r²SCAN+rVV10, with Bader's analysis of the density", "program": "our DFT code", "known_error": "In our tests on over 100 crystals, our DFT code's and VASP's mean charges of an element differed by 0.01 e in the median, and by about 0.3 e at most, in perchlorates, where our DFT code's match a calculation with all the electrons."}, "notes": ["Sites are numbered by element in the order of the structure's list, and are given only where an element's atoms differ by 0.05 e or more.", "A Bader charge is not an oxidation state: in a salt it's usually smaller, and in an alloy it also counts how the atoms share the space.", "Our own script averages the atoms' charges, and gives any maximum of the density on a bond between two like atoms of a non-metal or metalloid to those atoms.", "The remaining notes are on the crystal's structure and ground state.", "r²SCAN+rVV10 can choose the wrong magnetic order, or give one to a crystal that really has none."], "caution": "The crystal's structure or ground state is in some doubt; see the notes after the results.", "structure": {"cell": {"a": 8.777, "b": 8.856, "c": 10.599, "alpha": 83.17, "beta": 71.31, "gamma": 67.44}, "sites": [["N", "1a", -0.0029, 0.0011, 0.0006], ["N", "1a", 0.1949, 0.9383, 0.7593], ["H", "1a", 0.0642, 0.1969, 0.6526], ["H", "1a", 0.0736, 0.1599, 0.155], ["H", "1a", 0.0785, 0.2118, 0.3604], ["H", "1a", 0.1276, 0.4978, 0.2294], ["H", "1a", 0.1144, 0.4383, 0.5427], ["H", "1a", 0.1349, 0.742, 0.0996], ["H", "1a", 0.1577, 0.2653, 0.0135], ["H", "1a", 0.1672, 0.7766, 0.3724], ["H", "1a", 0.2675, 0.8521, 0.2207], ["H", "1a", 0.2794, 0.3207, 0.4069], ["H", "1a", 0.2958, 0.0806, 0.061], ["H", "1a", 0.3112, 0.2994, 0.5651], ["H", "1a", 0.3254, 0.6394, 0.2451], ["H", "1a", 0.3455, 0.2032, 0.7865], ["H", "1a", 0.3692, 0.0618, 0.314], ["H", "1a", 0.3551, 0.4824, 0.6613], ["H", "1a", 0.3873, 0.6715, 0.7995], ["H", "1a", 0.4257, 0.3831, 0.157], ["H", "1a", 0.4669, 0.0273, 0.6829], ["H", "1a", 0.4712, 0.0235, 0.8493], ["H", "1a", 0.493, 0.3802, 0.7608], ["H", "1a", 0.485, 0.4404, 0.9882], ["H", "1a", 0.5165, 0.2331, 0.0301], ["H", "1a", 0.5523, 0.3391, 0.3294], ["H", "1a", 0.5829, 0.4024, 0.5886], ["H", "1a", 0.6033, 0.7925, 0.263], ["H", "1a", 0.6241, 0.5276, 0.191], ["H", "1a", 0.6535, 0.5939, 0.4434], ["H", "1a", 0.6192, 0.1385, 0.5049], ["H", "1a", 0.6619, 0.7154, 0.7486], ["H", "1a", 0.6937, 0.5087, 0.7929], ["H", "1a", 0.683, 0.5655, 0.0185], ["H", "1a", 0.7638, 0.5625, 0.6246], ["H", "1a", 0.794, 0.2718, 0.9685], ["H", "1a", 0.8442, 0.4578, 0.0956], ["H", "1a", 0.8555, 0.8714, 0.4454], ["H", "1a", 0.9056, 0.3286, 0.4926], ["H", "1a", 0.9167, 0.6167, 0.2215], ["H", "1a", 0.9595, 0.1153, 0.4865], ["H", "1a", 0.9715, 0.6152, 0.3688], ["Nb", "1a", 0.9617, 0.879, 0.8492], ["C", "1a", 0.0129, 0.2112, 0.4672], ["C", "1a", 0.0193, 0.6136, 0.26], ["C", "1a", 0.0777, 0.7573, 0.2071], ["C", "1a", 0.1271, 0.0536, 0.9663], ["C", "1a", 0.1381, 0.1853, 0.5473], ["C", "1a", 0.164, 0.1445, 0.0553], ["C", "1a", 0.2157, 0.3183, 0.5138], ["C", "1a", 0.217, 0.7566, 0.2649], ["C", "1a", 0.2379, 0.018, 0.8316], ["C", "1a", 0.2772, 0.0159, 0.5223], ["C", "1a", 0.3052, 0.8995, 0.6231], ["C", "1a", 0.3869, 0.9732, 0.3932], ["C", "1a", 0.3892, 0.0697, 0.7837], ["C", "1a", 0.4425, 0.7478, 0.597], ["C", "1a", 0.4783, 0.4627, 0.6768], ["C", "1a", 0.4849, 0.6252, 0.7046], ["C", "1a", 0.5195, 0.8219, 0.3641], ["C", "1a", 0.5217, 0.3444, 0.0598], ["C", "1a", 0.5469, 0.711, 0.4656], ["C", "1a", 0.6557, 0.2209, 0.3026], ["C", "1a", 0.661, 0.6021, 0.7186], ["C", "1a", 0.6927, 0.1085, 0.4014], ["C", "1a", 0.7029, 0.3155, 0.0663], ["C", "1a", 0.7144, 0.4754, 0.0949], ["C", "1a", 0.7499, 0.1864, 0.1689], ["C", "1a", 0.8258, 0.9585, 0.3677], ["C", "1a", 0.886, 0.0342, 0.1372], ["C", "1a", 0.9262, 0.9185, 0.2359], ["Cl", "1a", 0.0136, 0.7615, 0.6464], ["Cl", "1a", 0.1, 0.6093, 0.9201], ["Cl", "1a", 0.7005, 0.8774, 0.0035], ["Cl", "1a", 0.7912, 0.128, 0.7707]], "relaxed_in": "r²SCAN+rVV10", "starting_structure": "a measured one from the Crystallography Open Database"}, "values": {"mean_charges_e": {"N": -1.3, "H": 0.02, "Nb": 2.38, "C": 0.06, "Cl": -0.57}, "charges_of_unlike_sites_e": {"H1": 0.02, "H2": 0.07, "H3": -0.01, "H4": 0.0, "H5": 0.02, "H6": 0.02, "H7": 0.07, "H8": 0.03, "H9": 0.0, "H10": 0.0, "H11": 0.06, "H12": 0.0, "H13": 0.0, "H14": 0.07, "H15": 0.03, "H16": 0.02, "H17": 0.01, "H18": -0.01, "H19": 0.07, "H20": 0.08, "H21": 0.01, "H22": 0.01, "H23": 0.02, "H24": 0.04, "H25": 0.0, "H26": 0.06, "H27": 0.0, "H28": 0.04, "H29": 0.04, "H30": 0.01, "H31": 0.01, "H32": 0.02, "H33": 0.0, "H34": 0.02, "H35": 0.01, "H36": 0.05, "H37": 0.0, "H38": 0.01, "H39": 0.03, "H40": 0.0, "C1": -0.01, "C2": -0.01, "C3": 0.07, "C4": 0.61, "C5": 0.08, "C6": -0.04, "C7": -0.01, "C8": -0.01, "C9": 0.61, "C10": 0.0, "C11": 0.27, "C12": -0.03, "C13": -0.04, "C14": 0.0, "C15": -0.02, "C16": 0.08, "C17": -0.02, "C18": -0.02, "C19": -0.04, "C20": -0.04, "C21": -0.02, "C22": -0.02, "C23": 0.07, "C24": -0.02, "C25": -0.01, "C26": -0.03, "C27": 0.26, "C28": 0.0}, "mean_basin_volumes_Å3": {"N": 11.3, "H": 6.8, "Nb": 11.3, "C": 9.4, "Cl": 30.9}}, "ground_state": {"method": "r²SCAN+rVV10", "program": "our DFT code", "energy_above_hull_meV_per_atom": 110, "magnetic_order": "ferromagnetic", "kind_of_order_is_decided_in_this_method": false}, "notes_on_the_results": {"notes": ["The basins leave out 3% of the cell, where the density is under 0.001 electrons per bohr³.", "The remaining notes are on the crystal's structure and ground state.", "The magnetic order is undecided, since the lowest states are too close to rank with confidence.", "Where a spin is spread over several atoms, as here, the gap in r²SCAN+rVV10 was typically about half of HSE06's in our tests."]}, "run_times": {"this_property": ["Our DFT code, r²SCAN+rVV10 single point with Bader charges (75 atoms, 80 k-points, spin-polarised): 6.7 min on 16 vCPUs (Intel Xeon)."]}}